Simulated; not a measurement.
{"formula": "SrNiO3", "space_group": "P6_3mc", "property": "core-level binding energy in X-ray photoemission", "of": {"line": "O 1s"}, "method": {"name": "r²SCAN+U (U = 2.4 eV on Ni) without the valence electrons' spin–orbit coupling, with a core electron taken out of one atom in a supercell of 60 atoms, and the valence electrons relaxed (ΔSCF)", "program": "dft", "known_error": "We have set no line with a U against a measurement. Without one, r²SCAN's own energies in crystals with a gap were usually too high, by up to 1.3 eV for a 1s line and 3.8 for others."}, "notes": ["The hole leaves the supercell charged. The DFT code adds 0.42 eV for its periodic images, with the electrons' permittivity of 4.5 to 8.0 that it gives in r²SCAN.", "Counted from the valence band's top, an energy tells as much of that top as of the atom's charge, and a spectrum that is counted from the Fermi level would lie higher.", "The energies are the calculation's own, with no measured line to set their scale. In the supercell, the DFT code's search for a lower state of the electrons was off. Satellites, vibrations and surfaces are left out.", "The remaining notes are on the crystal's structure and ground state.", "In a compound of low-spin Fe, Co or Ni without moments, the gap in r²SCAN+U can be too wide as well as too narrow."], "caution": "The crystal's structure or ground state is in some doubt; see the notes after the results.", "structure": {"cell": {"a": 5.386, "c": 4.765}, "sites": [["Sr", "2b", "1/3", "2/3", 0], ["Ni", "2a", 0, 0, 0.1888], ["O", "6c", 0.1532, 0.8468, 0.4371]], "relaxed_in": "r²SCAN+U (U = 2.4 eV on Ni)", "starting_structure": "a calculated one from the Alexandria database"}, "values": {"binding_energy_from_the_valence_band_top_eV": 528.0, "counted_from": "the valence band's top"}, "ground_state": {"method": "r²SCAN+U", "program": "dft", "energy_above_hull_meV_per_atom": 16, "magnetic_order": "none"}, "notes_on_the_results": {"notes": ["The same calculation in plain r²SCAN gives 528.03 eV.", "The remaining notes are on the crystal's structure and ground state.", "The crystal lies 16 meV per atom above another structure of this formula, one from our own calculations in space group Pnma."]}, "run_times": {"this_property": ["r²SCAN+U single point (10 atoms, 162 k-points): 7 s on 4 vCPUs (AMD EPYC).", "r²SCAN DFPT permittivity and Born charges with their ground state (10 atoms, 6×6×6 k-mesh, further k-points of its own for the field's response): 13 s on 16 vCPUs (AMD EPYC).", "pydefect, image-charge correction: 1 s on 4 vCPUs (Intel Xeon).", "r²SCAN+U ΔSCF core-level binding energy from a ground state and a spin-polarised core-hole run (60 atoms, 3×3×3 k-mesh): 6.2 min on 16 vCPUs (AMD EPYC).", "r²SCAN single point (10 atoms, 162 k-points): 8 s on 4 vCPUs (AMD EPYC).", "r²SCAN ΔSCF core-level binding energy from a ground state and a spin-polarised core-hole run (60 atoms, 3×3×3 k-mesh): 3.7 min on 16 vCPUs (AMD EPYC).", "Together these used 2.7 vCPU-hours."]}}